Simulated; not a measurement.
{"formula": "NiSi", "space_group": "C2/m", "property": "optical response and colour of a metal", "method": {"name": "r²SCAN", "program": "dft", "known_error": "In our tests on 21 metals, its reflectance near 633 nm missed the measured one by 4 percentage points in the median, but by 19 to 28 in copper, TiN and AuAl₂, and in an earlier test by 38 in VN."}, "notes": ["The spectrum is that of independent particles, without local fields or spin–orbit coupling. The free electrons' damping isn't calculated, but taken as 0.1 eV. The transitions between bands are smeared by 0.1 eV, and their lifetimes, which would smooth peaks and dips, are left out.", "A reflectance is a flat surface's at normal incidence, and the colour is that of its mirror reflection in daylight. They and ε are means over polarisations. The film is free-standing and has that mean ε, and the sunlight is AM1.5G. The sphere is far smaller than the wavelength, and a value for a range is a mean over photon energy.", "The lowest plasmon is taken as the first energy at which ε₁ rises through zero with an ε₂ under 2, or under 5 if that zero is sharp. The strongest peak of energy loss can lie far higher. Over 8 eV ε₁ often grazes zero, so the plasmon can be many eV wide, and another zero could have counted. Its energy hasn't been tested against measurement."], "structure": {"cell": {"a": 7.859, "b": 2.98, "c": 5.646, "beta": 133.56}, "sites": [["Ni", "4i", 0.0646, 0, 0.3453], ["Si", "4i", 0.2806, 0, 0.213]], "relaxed_in": "r²SCAN", "starting_structure": "a calculated one from the Alexandria database"}, "values": {"unscreened_plasma_energy_of_free_electrons_eV": 5.8, "least_unscreened_plasma_energy_over_polarisations_eV": 5.13, "polarisation_of_plasmon_and_onset": "in the direction in which the crystal conducts best", "lowest_plasmon_eV": 21.02, "interband_onset_eV": null, "reflectance_percent": {"450 nm": 45, "550 nm": 47, "633 nm": 48, "650 nm": 48}, "permittivity_at_633_nm": {"ε1": 5.0, "ε2": 17}, "interband_ε2": {"0.5 eV": 12, "0.75 eV": 12, "1 eV": 13, "1.25 eV": 14, "1.5 eV": 15, "2 eV": 17, "3 eV": 13, "5 eV": 12}, "colour_CIELAB": {"L*": 75, "a*": -1, "b*": 2, "C*": 3}, "sunlight_absorbed_by_an_opaque_piece_percent": 46, "daylight_through_a_10_nm_film_percent": 26, "width_of_hyperbolic_range_eV": 0.0, "absorption_of_a_small_sphere_in_water_um2_per_um3": {"400 to 700 nm": 15, "700 to 1350 nm": 7.7}, "mean_interband_ε2_from_800_to_2500_nm": 13}, "measured": ["Measured on NiSi (Pnma): plasma energy 3.8 eV (Drude fit to optical constants)."], "ground_state": {"method": "r²SCAN", "program": "dft", "energy_above_hull_meV_per_atom": 80, "magnetic_order": "none"}, "notes_on_the_results": {"notes": ["The free electrons' plasma energy is 5.80 eV (6.7 at 10° from c, 5.5 along b and 5.1 nearly perpendicular to the bc plane). The plasmon is given for light polarised in the direction in which the crystal conducts best. That polarisation's ε₁ first rises through zero at 1.66 eV, but with an ε₂ of 14 that is too damped to count as a plasmon. The lowest zero that is sharp, or has little loss, is the plasmon at 21.02 eV.", "Up to 8 eV, the mean ε₂ of the transitions between bands has local peaks of 17 at 2.1 eV and 14 at 4.6 eV. For light polarised in the direction in which the crystal conducts best, the ε₂ of the transitions between bands is already over 1 at 0.3 eV, the lowest energy that is looked at, so no onset is given. A clear window, in which it stays under 1 just above the plasmon, is looked for only where the plasmon lies under 5 eV.", "At 633 nm, depending on the polarisation, the reflectance runs from 45 to 52%, a contrast of 6 points by the unrounded values.", "The absorption of a small sphere of it in water has no strong, clear peak between 0.5 and 5 eV, but rises to 42 μm² per μm³ by 5 eV. The sphere's plasmon needs ε₁ near −3.5 and a small ε₂.", "From 4.53 eV to 5.53 eV, ε₁ is negative for one polarisation and positive for another, and that is the widest of several such stretches. But to count as hyperbolic it has to be larger in size than ε₂ in both, and no such range is 0.05 eV wide. Within that stretch it comes nearest at 5.23 eV, where ε is −1.1 + 11i at 8° from a and 1.1 + 11i nearly perpendicular to the ab plane.", "The remaining notes are on the crystal's structure and ground state.", "The crystal lies 80 meV per atom above another structure of this formula, a measured one (COD 2300558) in space group Pnma."]}, "run_times": {"this_property": ["r²SCAN single point with independent-particle optics (4 atoms, 1,296 k-points, 324-point k-mesh for the optics, 50 bands, k·p interpolation between the k-points): 53 s on 4 vCPUs (Intel Xeon)."]}}